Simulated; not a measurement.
{"formula": "Ce2Cr2Si2C", "space_group": "C2/m", "property": "relaxed structure and formation energy", "method": {"name": "r²SCAN", "program": "dft", "known_error": "On magnetic metals in our tests, it missed measured formation enthalpies by 0.08 eV per atom and volumes by 2% on average. Its competing phases and elements may have used any of our builds. Put on one zero, their energies agreed within 0.13 meV per atom in nine of ten, but about one magnetic run in fifty ended in another state."}, "notes": ["A learned potential took the relaxation's first steps, and DFT finished it. No distortion of lower symmetry was looked for, except any that an order of spins or orbitals brings, so the crystal may be unstable against one.", "The hull is built from a list of measured and predicted phases of these elements, in the same method. Most of those were relaxed by a learned potential and then loosely by DFT, which in a few left the potential's cell as it was.", "In our tests the cohesive energies of 22 transition metals missed by 0.4 eV per atom on average, and a compound carries its elements' errors in proportion.", "The states at the Fermi level are averaged over about 0.1 eV.", "Our list of phases has no other structure of this formula, so none was compared.", "r²SCAN leaves the 4f electron of trivalent Ce at the Fermi level, which can make an insulator a metal. A partly filled 4f shell has several states in r²SCAN, and a calculation can end in one that is up to 0.1 eV per atom above the lowest. r²SCAN puts the magnetic metals Cr, Fe and Co too low in energy beside many of their compounds, so one that has been made can seem unstable, most of all where that element is among its competing phases. In our tests, the formation energies of CoSb, Co₂P, Zr₂Co, HfCo₂, FeGe, FeSi and Cr₃Si lay about 0.1 to 0.2 eV per atom above measured ones, but those of Pt's alloys with Cr or Fe (CrPt₃, FePt, FePt₃ and Fe₃Pt) lay about as far below.", "r²SCAN can give a metal moments that are too large, or that the real one lacks, and can choose the wrong order.", "The moment on Ce is the spin alone, without the orbital moment, which opposes the spin and is usually larger."], "values": {"formation_energy_eV_per_atom": -0.495, "energy_above_hull_meV_per_atom": 0, "cohesive_energy_eV_per_atom": 5.05, "band_gap_eV": 0.0, "states_at_fermi_level_per_eV_per_atom": 0.76, "unenhanced_sommerfeld_coefficient_mJ_per_K2_per_mol_of_atoms": 1.79, "density_g_per_cm3": 5.97, "volume_Å3_per_atom": 17.98, "magnetic_order": "antiferromagnetic", "kind_of_order_is_decided_in_this_method": true, "net_moment_μB_per_formula_unit": 0.0, "dimensions_of_bonding": 3, "is_polar": false, "nearest_neighbours_Å": {"Cr–C": 1.92, "Cr–Si": 2.5, "Ce–C": 2.69}, "neighbours": {"Ce": "2 C at 2.69 Å (98° apart), 5 Si (3 at 3.12 and 2 at 3.15 Å), 6 Cr at 3.22 to 3.49 Å and 3 Ce (1 at 3.52 and 2 at 3.74 Å)", "Cr": "1 C at 1.92 Å, 3 Si (1 at 2.50 and 2 at 2.51 Å), 2 Cr at 2.87 Å and 6 Ce at 3.22 to 3.49 Å", "Si": "3 Cr (1 at 2.50 and 2 at 2.51 Å), 1 Si at 2.54 Å and 5 Ce (3 at 3.12 and 2 at 3.15 Å)", "C": "2 Cr at 1.92 Å (180° apart) and 4 Ce at 2.69 Å [CCr₂Ce₄ octahedron, angles 82 to 98°]"}, "lowest_mixture_of_other_formulas": [{"formula": "CeSi", "space_group": "Pnma", "share_of_atoms": 0.343, "formation_energy_eV_per_atom": -0.743, "structure_is_from": "the Materials Project"}, {"formula": "CeCr2Si2C", "space_group": "P4/mmm", "share_of_atoms": 0.343, "formation_energy_eV_per_atom": -0.442, "structure_is_from": "the Materials Project"}, {"formula": "Cr", "share_of_atoms": 0.171}, {"formula": "Ce2C3", "space_group": "I-43d", "share_of_atoms": 0.143, "formation_energy_eV_per_atom": -0.37, "structure_is_from": "the Materials Project"}], "energy_above_that_mixture_meV_per_atom": -36}, "structure": {"cell": {"a": 11.053, "b": 4.058, "c": 7.181, "beta": 128.59}, "sites": [["Ce", "4i", 0.4304, 0, 0.7029], ["Cr", "4i", 0.2018, 0, 0.083], ["Si", "4i", 0.1411, 0, 0.6845], ["C", "2a", 0, 0, 0]], "relaxed_in": "r²SCAN", "before_relaxation": {"source": "a calculated one, made by putting other elements into a structure from the Materials Project or the Crystallography Open Database and relaxing it with the learned potential PET-OMat", "space_group": "C2/m", "cell": {"a": 10.849, "b": 3.888, "c": 7.144, "beta": 128.74}, "sites": [["Ce", "4i", 0.4264, 0, 0.701], ["Cr", "4i", 0.202, 0, 0.0757], ["Si", "4i", 0.1436, 0, 0.6893], ["C", "2a", 0, 0, 0]]}}, "notes_on_the_results": {"notes": ["The formation energy is relative to fcc Ce, antiferromagnetic bcc Cr, diamond Si and graphite.", "The relaxed crystal is itself among the listed phases, one from Alexandria."]}, "run_times": {"relaxation_and_ground_state": ["The learned potential PET-OMat, first guess at the structure, which DFT may not use (7 atoms): 15 s on 4 vCPUs (AMD EPYC).", "r²SCAN single point (7 atoms, 80 k-points, spin-polarised): 54 s on 4 vCPUs (Intel Xeon).", "r²SCAN single point, 6 runs (spin-polarised, light settings): from 40 s (14 atoms, 180 k-points) to 3.5 min (7 atoms, 360 k-points) on 16 vCPUs (Intel Xeon), summing to 8.9 min.", "r²SCAN relaxation, 6 runs (spin-polarised): from 24 s (14 atoms, 180 k-points, 6 steps) to 51 s (14 atoms, 168 k-points, 7 steps) on 16 vCPUs (Intel Xeon), summing to 3.8 min.", "r²SCAN single point (7 atoms, 360 k-points, light settings): 13 s on 4 vCPUs (Intel Xeon).", "r²SCAN single point, 27 runs (spin-polarised): from 7 s (7 atoms, 360 k-points, light settings) to 40 s (14 atoms, 180 k-points, light settings) on 16 vCPUs, summing to 7.8 min.", "r²SCAN single point with band energies (14 atoms, 384 k-points, bands at 277 k-points, spin-polarised): 85 s on 16 vCPUs (Intel Xeon).", "Together these used 5.9 vCPU-hours."]}}